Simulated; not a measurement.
{"material": "amorphous As₂₇Si₂₃Se₅₀", "family": "infrared chalcogenide glasses", "design": {"base": "Se", "second": "As", "second_percent": 27, "third": "Si", "third_percent": 23, "fourth": null, "fourth_percent": 0}, "nominal_atomic_percent": {"As": 27.0, "Se": 50.0, "Si": 23.0}, "method": "One cell of this glass, which learned potentials quenched from the melt and DFT then relaxed. One cell's values scatter about the glass's. The melts were cooled under a load, which was chosen to bring six trial glasses near their measured densities. So fast a quench leaves more disorder than a real glass has, and the composition may really crystallise or unmix. VASP then calculated the cells in r²SCAN+rVV10 at one k-point, without spin. A cell counts as relaxed if no force is over 0.15 eV/Å. A learned potential proposes how the ions follow a strain or a field, and directions in which it slides are pinned. That can leave one cell's modulus a fifth too high. The moduli are Voigt's averages, an upper bound. Neighbours are counted within 0.4 Å of the sum of their covalent radii but not across four-membered rings, and their means are over the atoms. The mean bond length averages each kind of bond's median. The formation energy is from the elements' crystals and molecules, whose runs had their own cutoff and k-meshes, with no correction. The electrons' responses are plain r²SCAN's. The spectrum is of independent electrons on a finer mesh, with the empty bands raised by HSE06's shift. Tauc's line is fitted where α is 100,000 to 400,000 per cm. The index is at 1550 nm, from that spectrum alone. The index leaves out the defects' absorption, below the Tauc gap or under 0.25 eV in r²SCAN. A nearly gapless cell's index can be a fifth from the others'.", "check_against_measurements": {"summary": "Against measurements on chalcogenide films and glasses, this method's mean error, and its root-mean-square error in a change, were: density 3% low and 4% (32 cases, and 1 with no value); Young's modulus 14% low and 20% (32 cases); index 7% high and 11% (18 cases); dielectric constant κ 4% high and 24% (8 cases, and 2 with no value); Tauc gap 22% low and 29% (27 cases). Over amorphous materials of all sorts, they were 1% high and 2% for 50 bond lengths, and 1% high and 13% for 53 coordination numbers. Between like materials the Tauc gap did no better than predicting no change. There were too few cases to judge dielectric constant κ. No formation energy or thermal conductivity was compared.", "properties": {"density": {"bar": "met", "least_change_taken_as_resolved": "10%"}, "Young's modulus": {"bar": "missed, with an error in a change of 20%, against a bar of 13% and 44% for predicting no change", "least_change_taken_as_resolved": "22%"}, "refractive index": {"bar": "missed, with an error in a change of 11%, against a bar of 3.5% and 22% for predicting no change", "least_change_taken_as_resolved": "13%"}, "mean bond length": {"bar": "missed, with an error in a change of 2.7% among films, against a bar of 2% and 22% for predicting no change", "least_change_taken_as_resolved": "4%"}, "mean coordination number": {"bar": "missed, with an error in a change of 13% (15% among films), against a bar of 10% and 69% for predicting no change", "least_change_taken_as_resolved": "17%"}}, "failed": {"Tauc gap, between like materials": "an error in a change of 29%, against a bar of 9% and 24% for predicting no change"}}, "atoms_in_the_cell": {"As": 26, "Se": 49, "Si": 23}, "density_g_per_cm3": 3.749, "youngs_modulus_gpa": 16.768, "mean_coordination": 2.735, "mean_bond_length_angstrom": 2.356, "formation_energy_ev_per_atom": -0.222, "static_dielectric_constant": 8.187, "refractive_index": 2.507, "tauc_gap_ev": 1.725, "bulk_modulus_gpa": 13.119, "shear_modulus_gpa": 6.514, "electronic_dielectric_constant": 6.194, "hse06_gap_between_levels_at_gamma_ev": 1.275, "failures": [], "structure_from_the_learned_potential": {"cubic_cell_side_angstrom": 14.25, "positions_angstrom": {"As": [[7.019, 11.973, 7.233], [12.862, 11.526, 4.418], [7.787, 11.001, 11.237], [6.004, 6.713, 7.218], [7.565, 7.686, 12.479], [11.902, 14.21, 6.715], [13.127, 0.887, 13.274], [10.771, 12.777, 4.992], [13.213, 0.442, 2.996], [5.371, 2.877, 11.818], [12.359, 3.611, 7.288], [8.124, 0.975, 8.33], [5.04, 0.809, 10.496], [2.719, 3.038, 9.323], [10.947, 7.488, 0.61], [9.414, 11.42, 7.533], [2.855, 5.227, 8.158], [7.362, 5.868, 14.132], [0.992, 2.092, 13.77], [7.182, 14.243, 6.391], [9.779, 10.708, 12.56], [9.393, 10.156, 9.623], [11.44, 11.09, 10.73], [10.056, 13.634, 8.327], [3.989, 0.009, 7.267], [4.805, 2.067, 8.384]], "Se": [[1.05, 7.907, 6.316], [9.568, 14.184, 14.004], [13.981, 11.5, 6.557], [1.495, 4.652, 2.544], [8.097, 4.345, 5.754], [1.971, 9.974, 9.177], [0.594, 3.831, 12.112], [8.446, 11.538, 1.728], [8.163, 7.037, 8.34], [5.011, 7.959, 3.895], [12.604, 2.69, 2.317], [14.233, 13.784, 11.625], [8.359, 7.475, 3.339], [11.186, 7.293, 11.368], [7.9, 2.521, 0.438], [4.935, 2.784, 4.676], [3.277, 14.212, 3.487], [3.762, 10.361, 1.145], [12.287, 11.561, 0.768], [11.096, 13.455, 10.449], [6.609, 9.181, 14.121], [11.124, 2.035, 5.885], [7.135, 0.455, 2.964], [0.48, 7.171, 14.011], [13.388, 2.161, 8.913], [12.748, 8.568, 8.54], [3.666, 8.234, 11.967], [4.984, 5.74, 9.182], [7.018, 10.877, 5.071], [4.059, 6.52, 0.892], [0.377, 10.182, 12.635], [5.037, 8.892, 7.612], [3.241, 10.812, 4.858], [10.988, 6.27, 5.758], [9.899, 4.458, 2.485], [10.863, 14.229, 3.108], [10.655, 3.802, 12.905], [1.363, 12.922, 0.778], [5.897, 13.669, 13.858], [1.299, 2.401, 5.693], [1.771, 13.973, 8.261], [1.244, 6.207, 9.727], [11.98, 9.276, 4.753], [4.331, 2.518, 1.028], [7.22, 14.055, 10.299], [10.578, 4.294, 8.828], [3.259, 12.016, 11.87], [7.538, 3.581, 11.051], [1.294, 8.308, 2.971]], "Si": [[9.077, 6.347, 1.471], [13.76, 5.162, 13.645], [3.324, 9.303, 3.162], [0.767, 8.095, 8.572], [10.12, 12.053, 0.261], [0.034, 3.616, 1.099], [9.321, 5.654, 4.323], [1.217, 12.297, 12.836], [9.835, 8.311, 12.928], [5.931, 1.749, 13.85], [4.98, 1.361, 2.886], [3.311, 1.298, 5.347], [11.569, 5.875, 13.171], [8.398, 4.062, 13.08], [9.424, 5.467, 7.259], [2.308, 9.978, 11.441], [1.203, 1.881, 7.931], [1.849, 6.649, 1.486], [4.41, 8.564, 14.131], [7.695, 13.596, 1.01], [13.459, 9.276, 6.479], [5.137, 9.637, 5.449], [13.439, 13.617, 0.852]]}}, "structure_relaxed_by_dft": {"cubic_cell_side_angstrom": 14.2, "positions_angstrom": {"As": [[7.133, 11.65, 7.313], [12.75, 11.626, 4.384], [7.891, 10.579, 11.113], [5.992, 6.759, 7.269], [7.642, 7.825, 12.166], [11.731, 0.037, 6.774], [13.077, 0.869, 13.336], [10.61, 12.819, 5.003], [13.182, 0.404, 3.071], [5.435, 2.959, 11.713], [12.236, 3.667, 7.229], [7.81, 0.882, 8.183], [4.912, 0.848, 10.456], [2.725, 3.054, 9.355], [10.892, 7.324, 0.63], [9.599, 11.344, 7.553], [2.905, 5.219, 8.161], [7.381, 5.827, 13.843], [1.065, 1.996, 13.81], [7.205, 13.841, 6.262], [9.851, 10.599, 12.54], [9.719, 9.965, 9.562], [11.531, 11.18, 10.775], [9.915, 13.622, 8.398], [3.874, 0.015, 7.194], [4.754, 2.066, 8.327]], "Se": [[1.134, 7.976, 6.236], [9.443, 14.154, 13.94], [13.943, 11.542, 6.486], [1.552, 4.748, 2.616], [7.976, 4.459, 5.814], [1.943, 9.988, 9.15], [0.707, 3.718, 12.132], [8.342, 11.524, 1.717], [8.134, 7.162, 8.376], [4.851, 7.819, 3.991], [12.664, 2.688, 2.391], [0.008, 13.767, 11.648], [8.196, 7.396, 3.163], [11.301, 7.165, 11.338], [7.854, 2.521, 0.462], [4.881, 2.79, 4.685], [2.973, 0.192, 3.396], [3.968, 10.366, 1.157], [12.195, 11.523, 0.81], [10.896, 13.497, 10.557], [6.707, 9.116, 13.995], [10.89, 2.091, 5.941], [6.916, 0.39, 2.943], [0.496, 7.102, 13.932], [13.251, 2.25, 8.904], [12.712, 8.542, 8.423], [3.711, 8.203, 11.899], [5.047, 5.653, 9.193], [7.169, 10.404, 5.22], [4.113, 6.545, 0.903], [0.399, 10.103, 12.602], [4.824, 8.832, 7.674], [3.411, 10.914, 4.778], [10.873, 6.353, 5.684], [9.802, 4.363, 2.545], [10.799, 0.059, 3.098], [10.714, 3.688, 12.87], [1.35, 12.759, 0.835], [5.787, 13.665, 13.727], [1.218, 2.542, 5.761], [1.685, 13.975, 8.253], [1.235, 6.205, 9.655], [12.004, 9.314, 4.637], [4.281, 2.601, 0.954], [6.972, 13.859, 10.134], [10.536, 4.427, 8.804], [3.266, 11.973, 11.833], [7.693, 3.294, 10.956], [1.292, 8.46, 2.821]], "Si": [[8.965, 6.177, 1.358], [13.793, 5.056, 13.637], [3.373, 9.327, 3.138], [0.781, 8.1, 8.489], [10.029, 12.024, 0.257], [0.162, 3.599, 1.188], [9.189, 5.675, 4.277], [1.216, 12.228, 12.815], [9.914, 8.203, 12.859], [5.904, 1.791, 13.754], [4.83, 1.433, 2.834], [3.178, 1.383, 5.342], [11.605, 5.759, 13.153], [8.446, 3.975, 12.976], [9.366, 5.597, 7.248], [2.328, 9.938, 11.403], [1.136, 1.945, 7.982], [1.9, 6.704, 1.466], [4.502, 8.563, 14.047], [7.559, 13.56, 0.969], [13.456, 9.313, 6.388], [5.098, 9.516, 5.505], [13.397, 13.525, 0.917]]}}, "run_times": ["melt and quench on a learned NEP in LAMMPS, and an anneal on PET-MAD-S 1.6, 6 runs (96 to 102 atoms): 1,223 to 1,539 s each on 4 vCPUs (AMD EPYC).", "r²SCAN+rVV10 relaxation in VASP, 6 runs (96 to 102 atoms): 349 to 1,909 s each on 16 vCPUs (AMD EPYC, Intel Xeon).", "r²SCAN response to a field in VASP, 4 runs (96 to 102 atoms): 1,019 to 3,028 s each on 16 vCPUs (AMD EPYC, Intel Xeon).", "r²SCAN+rVV10 force constants in VASP, 4 runs (96 to 102 atoms): 541 to 732 s each on 16 vCPUs (AMD EPYC).", "r²SCAN+rVV10 elastic constants in VASP, 6 runs (96 to 102 atoms): 704 to 1,163 s each on 16 vCPUs (AMD EPYC, Intel Xeon).", "HSE06 levels in VASP, 4 runs (96 to 102 atoms): 160 to 220 s each on 16 vCPUs (AMD EPYC, Intel Xeon).", "r²SCAN optical spectrum in VASP, 4 runs (96 to 102 atoms): 395 to 635 s each on 16 vCPUs (AMD EPYC, Intel Xeon)."]}